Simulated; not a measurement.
{"formula": "Gd2SnI2", "space_group": "P-3m1", "property": "a calculation that gave no result", "of": {"calculation": "magnetocrystalline anisotropy", "settings": {"functional": "r2SCAN", "self-consistent": true}}, "method": {"name": "magnetocrystalline anisotropy, for the crystal as relaxed in r²SCAN+rVV10", "program": "dft"}, "notes": ["The remaining notes are on the crystal's structure and ground state.", "With spin–orbit coupling a gap in r²SCAN+rVV10 is usually too narrow, so it needn't be nearer the real one than the gap without.", "r²SCAN+rVV10 can choose the wrong magnetic order, or give one to a crystal that really has none."], "caution": "The crystal's structure or ground state is in some doubt; see the notes after the results.", "structure": {"cell": {"a": 4.399, "c": 10.733}, "sites": [["Gd", "2d", "1/3", "2/3", 0.1601], ["Sn", "1a", 0, 0, 0], ["I", "2d", "1/3", "2/3", 0.6597]], "relaxed_in": "r²SCAN+rVV10", "starting_structure": "a calculated one, made by putting other elements into a structure from the Materials Project or the Crystallography Open Database and relaxing it with the learned potential PET-OMat"}, "ground_state": {"method": "r²SCAN+rVV10", "program": "dft", "energy_above_hull_meV_per_atom": 0, "magnetic_order": "antiferromagnetic"}, "notes_on_the_results": {"notes": ["The anisotropy is not settled, since in the self-consistent runs with spin–orbit coupling it has next to no gap. Second variation gives K = −0.50 MJ/m³, which isn't given as a value. Spin–orbit coupling is added to the collinear state by second variation. In r²SCAN the spin moments within atomic spheres are Gd ±7.09 μB. Without spin–orbit coupling, and on a rough k-mesh, the gap is about 0.1 eV. The finest k-mesh has 1,944 points, with 106 empty bands and a smearing of 0.05 eV.", "The remaining notes are on the crystal's structure and ground state.", "In r²SCAN+rVV10, a gap as narrow as this crystal's is often half the real one, or less."]}, "run_times": {"this_calculation": ["r²SCAN single point with force-theorem magnetic anisotropy, 2 runs (5 atoms, 72 k-points, spin-polarised): 94 s and 6.9 min (576-point k-mesh for the non-self-consistent bands) on 4 vCPUs (Intel Xeon).", "r²SCAN single point with force-theorem magnetic anisotropy (5 atoms, 72 k-points, 1,944-point k-mesh for the non-self-consistent bands, spin-polarised): 75 s on 16 vCPUs (AMD EPYC).", "pymatgen, Ewald sums of magnetic dipoles: 1 s on 4 vCPUs (AMD EPYC).", "r²SCAN+SOC single point (5 atoms, 576 k-points): 6.0 min on 16 vCPUs (Intel Xeon).", "Together these used 2.5 vCPU-hours."]}}